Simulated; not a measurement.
{"material": "amorphous SiO₂/largely crystalline HfO₂ with an oxide layer of P, at 3.6×10¹⁴ cations/cm²", "family": "thinner and thicker dipole layers between amorphous silica and largely crystalline hafnia", "design": {"dopant": "P", "codopant": null, "share": 50, "cations": 4}, "added_cations_1e14_per_cm2": {"P": 3.63}, "method": "Learned potentials made this structure. NEP89 quenched the two films, and PET-MAD relaxed them, and then, with every mass set to 25 u, melted the middle of the stack at 5000 K, held it at 3200 K for 4.5 ps, cooled it to 1400 K in 9 ps and then to 100 K, and relaxed it. r²SCAN at 500 eV (PAW, Γ point, dipole correction) then relaxed it for up to 12 steps, towards 0.12 eV/Å. Atoms tagged 0 stayed where the potentials put them, and those tagged 2 moved as one body. The undoped stacks' and crystalline oxides' values were calculated beforehand in the DFT code, with the same PAW files. A threshold shift is the vacuum step of a blank, which is the same stack with a layer of HfO₂, less this stack's. In trials with P alone, at eight cations a cell, no chain of bonds joined the silica to the hafnia in 3 of 16 cells. The shift of such a cell is that of two separate faces with the oxide between them, and not of a bonded gate stack. The blank's layer has as many cations as this one. What HSE06 adds to the blank is taken from a blank with eight. No cell was tested for whether bonds still join the silica to the hafnia.", "check_against_measurements": "At this dose the method failed its check. With La, Al and Y, mean shifts from the blank were 0.165 V off, where predicting no shift gives 0.166, though the three came out in the measured order. From the stack with no layer, which wasn't the check's zero, they were 0.05 V off. The measured values were interpolated or scaled from other doses, and the other elements and quantities are unchecked at this one. No measured shift was compared for P.", "limits": "There is no silicon channel, gate metal or fixed charge, and the layer was put at the interface by hand. The potentials have no explicit long-range electrostatics. PET-MAD's energies favour large dipoles more than r²SCAN's do, so it probably exaggerates differences between layers. The slab's free faces can set its gap. The melt's height is fixed by an assumed volume for each oxide, which the added thickness mostly repeats.", "note": "This is one small glass. Its step scatters from glass to glass by 0.6 to 1.2 V, depending on the layer, so only the mean of many is a prediction. A state's shares are as the DFT code divides it among the atoms, and another division would give other shares.", "zero_of_the_shifts": "The blank only adds HfO₂ to HfO₂, which should shift nothing, yet its vacuum step lies 0.21 ± 0.05 V from that of the stack with no layer, for an unknown cause. So the zero of these shifts is unsure by about that much, and those from the blank were mostly more negative than the measured ones.", "threshold_shift_of_all_cells_V": {"mean": -0.43, "standard_error": 0.091, "cells": 123, "mean_from_the_stack_with_no_layer": -0.207}, "r2SCAN": {"vacuum_step_hafnia_less_silica_eV": -0.099, "slab_gap_eV": 4.181, "highest_filled_state_shares": {"Si": 0.0, "O": 0.96, "Hf": 0.04, "P": 0.0}, "lowest_empty_state_shares": {"Si": 0.03, "O": 0.42, "Hf": 0.54, "P": 0.0}, "threshold_shift_V": -1.222, "largest_force_left_eV_per_angstrom": 0.094, "dopants": {"P": {"effective_coordination_number": 3.91, "oxygen_bond_angstrom": 1.538, "share_of_its_oxygens_on_Si": 0.2, "share_of_its_oxygens_on_Hf": 0.67}}, "Si_O_Si_bridges": 45, "oxygens_on_one_Si": 6, "O_O_bonds": 0}, "structure_from_the_learned_potentials": {"cell_angstrom": [10.5, 10.5, 28.0], "elements": "Si Si O O O O Si Si O Si Si Si O O Si O O O O O Si Si Si O Si Si O O Si Si O Si O O O O O Si Si O O O O O O O O O O O Si O Si O O O Si O O O Si O O O O O O O O Si Si O O O O O Hf Hf Hf O O O Hf O O O O O Hf O Hf O Hf O O O O Hf O O Hf O Hf Hf Hf O O Hf Hf O Hf O O O O O Hf O O O O O Hf Hf Hf O Hf O Hf O O O O O O Hf O O O O O Hf O Hf P O P O O O O O O P O P O O", "tags": "11101110100010000010101010011111000100001110011001001010010111100110010111211111121212222121212112221222111211222212111221212112221111222222112111111111111111", "positions_angstrom": [[1.811, 10.198, 12.084], [8.236, 0.924, 8.985], [1.842, 5.716, 9.378], [2.651, 1.291, 7.039], [1.222, 2.575, 19.307], [8.111, 10.025, 11.921], [4.125, 8.352, 11.922], [8.625, 1.405, 5.93], [7.65, 7.526, 12.613], [2.862, 2.906, 6.97], [1.826, 6.92, 8.323], [10.411, 3.842, 5.88], [4.153, 6.848, 12.416], [6.499, 3.457, 7.203], [7.624, 4.631, 7.247], [4.256, 3.054, 6.048], [7.015, 5.874, 6.423], [8.949, 10.359, 5.507], [5.608, 9.034, 12.025], [7.37, 8.236, 5.382], [9.542, 0.115, 11.392], [3.783, 0.12, 7.077], [2.38, 4.238, 9.76], [3.461, 9.398, 6.046], [7.155, 8.74, 11.625], [7.291, 8.768, 8.588], [8.755, 1.414, 7.573], [7.291, 3.544, 13.387], [10.449, 3.149, 11.44], [7.806, 3.864, 10.109], [9.848, 1.668, 11.731], [3.546, 5.353, 12.479], [2.096, 7.242, 5.177], [6.136, 8.044, 7.698], [7.091, 1.838, 5.444], [2.231, 5.414, 13.396], [9.135, 4.276, 6.793], [0.604, 6.722, 5.664], [6.324, 7.329, 6.234], [3.176, 3.6, 8.428], [1.923, 1.082, 12.87], [0.244, 9.726, 12.044], [7.794, 2.285, 9.72], [7.843, 4.937, 8.811], [9.776, 2.42, 5.298], [7.359, 8.168, 10.109], [1.549, 8.381, 8.984], [1.421, 3.504, 6.463], [3.222, 7.095, 7.499], [9.185, 4.092, 10.997], [3.409, 7.758, 6.021], [8.639, 8.682, 7.629], [5.957, 3.559, 12.547], [4.869, 7.239, 5.512], [3.727, 8.263, 10.368], [10.0, 7.893, 5.399], [8.78, 8.806, 5.98], [2.194, 10.441, 10.527], [7.026, 10.352, 8.836], [6.418, 3.919, 11.014], [1.525, 2.309, 13.81], [4.86, 4.61, 13.077], [1.116, 3.311, 10.293], [5.224, 0.85, 6.852], [3.758, 9.966, 8.538], [0.679, 3.446, 12.911], [3.319, 4.538, 11.06], [0.204, 5.249, 5.043], [0.657, 6.54, 7.281], [2.77, 9.279, 9.566], [5.748, 2.313, 6.331], [9.426, 0.132, 9.774], [0.749, 7.588, 17.405], [3.556, 3.729, 18.086], [8.1, 2.557, 22.951], [9.414, 4.473, 15.155], [0.691, 5.54, 14.66], [1.637, 4.297, 18.319], [2.576, 7.787, 18.585], [5.41, 1.182, 17.717], [0.317, 9.631, 15.929], [2.85, 6.062, 22.945], [5.652, 7.734, 18.761], [0.042, 2.56, 22.894], [0.656, 1.982, 15.081], [8.102, 6.056, 22.946], [2.844, 9.561, 22.949], [10.496, 7.813, 20.937], [9.247, 7.809, 22.524], [9.163, 6.249, 19.296], [6.66, 9.557, 21.424], [6.846, 4.536, 17.25], [9.248, 0.806, 22.526], [1.59, 6.07, 19.283], [7.773, 4.304, 21.135], [1.331, 7.404, 15.032], [6.662, 9.52, 19.28], [3.994, 0.808, 22.524], [5.246, 0.807, 20.939], [7.775, 0.805, 21.138], [7.414, 4.163, 15.245], [5.247, 7.806, 20.937], [3.994, 7.81, 22.521], [3.996, 4.309, 22.526], [7.596, 0.619, 18.484], [4.047, 9.214, 18.69], [6.108, 8.214, 16.748], [1.411, 6.062, 21.418], [3.808, 0.028, 17.166], [1.304, 4.596, 16.318], [6.66, 6.056, 21.423], [7.774, 7.808, 21.136], [5.246, 4.308, 20.941], [10.498, 0.808, 20.938], [9.206, 9.897, 19.056], [0.043, 6.061, 22.891], [9.836, 8.012, 18.905], [5.16, 2.142, 13.171], [8.012, 2.447, 16.001], [2.524, 7.812, 21.13], [2.525, 0.812, 21.133], [9.489, 1.46, 17.847], [6.659, 2.554, 21.424], [5.376, 3.174, 17.765], [1.408, 9.562, 21.419], [9.869, 4.066, 17.99], [0.523, 0.712, 18.82], [0.038, 9.562, 22.894], [1.411, 2.56, 21.421], [2.849, 2.561, 22.95], [7.873, 8.524, 14.879], [4.093, 6.653, 18.238], [6.628, 6.074, 19.341], [4.194, 0.841, 15.18], [5.285, 9.557, 22.892], [9.247, 4.306, 22.522], [5.291, 2.557, 22.898], [5.293, 6.061, 22.897], [8.096, 9.558, 22.957], [2.525, 4.31, 21.135], [1.219, 9.3, 19.307], [8.156, 4.648, 18.904], [10.497, 4.306, 20.936], [9.882, 2.828, 16.361], [8.117, 7.177, 14.049], [8.514, 7.882, 17.237], [4.415, 2.206, 14.56], [5.224, 3.122, 15.54], [7.198, 6.164, 14.668], [7.013, 2.656, 19.16], [2.933, 9.182, 12.684], [7.61, 10.203, 16.654], [3.021, 2.875, 14.292], [7.528, 8.705, 16.436], [2.172, 0.837, 17.625], [1.176, 8.457, 16.124], [2.656, 8.763, 16.603], [9.567, 6.797, 13.982]]}, "structure_after_r2SCAN": {"cell_angstrom": [10.5, 10.5, 28.0], "elements": "Si Si O O O O Si Si O Si Si Si O O Si O O O O O Si Si Si O Si Si O O Si Si O Si O O O O O Si Si O O O O O O O O O O O Si O Si O O O Si O O O Si O O O O O O O O Si Si O O O O O Hf Hf Hf O O O Hf O O O O O Hf O Hf O Hf O O O O Hf O O Hf O Hf Hf Hf O O Hf Hf O Hf O O O O O Hf O O O O O Hf Hf Hf O Hf O Hf O O O O O O Hf O O O O O Hf O Hf P O P O O O O O O P O P O O", "tags": "11101110100010000010101010011111000100001110011001001010010111100110010111211111121212222121212112221222111211222212111221212112221111222222112111111111111111", "positions_angstrom": [[1.892, 10.231, 12.094], [8.261, 0.914, 8.995], [1.874, 5.728, 9.385], [2.651, 1.291, 7.039], [1.722, 2.767, 19.202], [8.17, 10.103, 11.882], [4.22, 8.396, 11.904], [8.625, 1.405, 5.93], [7.863, 7.616, 12.575], [2.862, 2.906, 6.97], [1.826, 6.92, 8.323], [10.411, 3.842, 5.88], [4.301, 6.89, 12.364], [6.499, 3.457, 7.203], [7.624, 4.631, 7.247], [4.256, 3.054, 6.048], [7.015, 5.874, 6.423], [8.949, 10.359, 5.507], [5.706, 9.072, 12.009], [7.37, 8.236, 5.382], [9.624, 0.155, 11.382], [3.783, 0.12, 7.077], [2.454, 4.264, 9.763], [3.461, 9.398, 6.046], [7.251, 8.789, 11.612], [7.291, 8.768, 8.588], [8.755, 1.414, 7.573], [7.533, 3.755, 13.344], [10.571, 3.166, 11.426], [7.915, 3.871, 10.094], [9.94, 1.702, 11.708], [3.732, 5.386, 12.407], [2.096, 7.242, 5.177], [6.136, 8.044, 7.698], [7.091, 1.838, 5.444], [2.406, 5.424, 13.295], [9.135, 4.276, 6.793], [0.604, 6.722, 5.664], [6.324, 7.329, 6.234], [3.176, 3.6, 8.428], [2.09, 1.126, 12.826], [0.316, 9.778, 12.067], [7.855, 2.286, 9.724], [7.843, 4.937, 8.811], [9.776, 2.42, 5.298], [7.408, 8.18, 10.101], [1.563, 8.376, 8.994], [1.421, 3.504, 6.463], [3.222, 7.095, 7.499], [9.315, 4.105, 10.937], [3.409, 7.758, 6.021], [8.639, 8.682, 7.629], [6.18, 3.667, 12.537], [4.869, 7.239, 5.512], [3.778, 8.294, 10.362], [10.0, 7.893, 5.399], [8.78, 8.806, 5.98], [2.218, 10.45, 10.519], [7.026, 10.352, 8.836], [6.551, 3.98, 10.989], [1.782, 2.388, 13.753], [5.046, 4.688, 13.032], [1.225, 3.305, 10.269], [5.224, 0.85, 6.852], [3.758, 9.966, 8.538], [0.864, 3.457, 12.849], [3.468, 4.575, 10.994], [0.204, 5.249, 5.043], [0.657, 6.54, 7.281], [2.783, 9.278, 9.575], [5.748, 2.313, 6.331], [9.48, 0.141, 9.757], [1.225, 7.81, 17.295], [3.965, 3.942, 17.997], [8.67, 2.781, 22.844], [9.731, 4.658, 15.094], [0.992, 5.718, 14.629], [2.042, 4.499, 18.241], [3.074, 7.978, 18.467], [5.867, 1.375, 17.62], [0.845, 9.801, 15.717], [3.42, 6.285, 22.838], [6.146, 7.967, 18.669], [0.611, 2.784, 22.787], [0.978, 2.109, 15.071], [8.672, 6.279, 22.839], [3.413, 9.784, 22.842], [11.065, 8.036, 20.83], [9.816, 8.033, 22.417], [9.672, 6.437, 19.186], [7.229, 9.78, 21.317], [7.187, 4.749, 17.172], [9.817, 1.03, 22.419], [2.087, 6.289, 19.17], [8.342, 4.527, 21.028], [1.781, 7.524, 14.94], [7.195, 9.738, 19.167], [4.563, 1.032, 22.417], [5.815, 1.031, 20.832], [8.344, 1.028, 21.031], [7.744, 4.343, 15.206], [5.816, 8.03, 20.83], [4.563, 8.033, 22.414], [4.566, 4.533, 22.419], [8.096, 0.85, 18.364], [4.54, 9.408, 18.616], [6.576, 8.481, 16.655], [1.98, 6.285, 21.311], [4.296, 0.192, 17.08], [1.666, 4.751, 16.233], [7.23, 6.279, 21.316], [8.343, 8.032, 21.029], [5.815, 4.531, 20.834], [11.067, 1.032, 20.831], [9.723, 10.1, 18.946], [0.612, 6.284, 22.784], [10.33, 8.208, 18.824], [5.463, 2.235, 13.114], [8.35, 2.646, 16.012], [3.093, 8.036, 21.023], [3.094, 1.035, 21.026], [9.979, 1.661, 17.776], [7.228, 2.778, 21.317], [5.774, 3.359, 17.711], [1.977, 9.785, 21.312], [10.292, 4.248, 17.928], [1.029, 0.906, 18.73], [0.607, 9.785, 22.787], [1.98, 2.784, 21.314], [3.418, 2.784, 22.843], [8.284, 8.728, 14.765], [4.608, 6.867, 18.137], [7.152, 6.327, 19.237], [4.559, 0.931, 15.087], [5.854, 9.78, 22.785], [9.816, 4.529, 22.415], [5.86, 2.78, 22.791], [5.862, 6.284, 22.79], [8.665, 9.781, 22.85], [3.094, 4.534, 21.028], [1.749, 9.506, 19.203], [8.584, 4.872, 18.803], [11.066, 4.53, 20.829], [10.241, 3.03, 16.307], [8.446, 7.346, 13.989], [8.995, 8.097, 17.118], [4.718, 2.313, 14.501], [5.505, 3.254, 15.465], [7.556, 6.362, 14.692], [7.502, 2.872, 19.064], [3.026, 9.213, 12.669], [8.126, 10.429, 16.537], [3.306, 2.923, 14.189], [8.005, 8.935, 16.336], [2.672, 1.008, 17.527], [1.674, 8.626, 15.994], [3.162, 8.918, 16.465], [9.893, 6.971, 13.855]]}, "run_times": ["melt and quench of 2 cells with the learned potential PET-MAD, 64 runs (158 atoms): 2,179 to 6,415 s each on 4 vCPUs (AMD EPYC, Intel Xeon).", "r²SCAN relaxation, 128 runs (158 atoms): 103 to 735 s each on 16 vCPUs (AMD EPYC, Intel Xeon).", "HSE06 single point, 4 runs (158 atoms): 361 to 470 s each on 16 vCPUs (AMD EPYC)."]}